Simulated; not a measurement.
{"what": "The least recoil energy that knocks HfF off a surface, as in sputtering and in the ion step of plasma atomic layer etching", "surface": "a rearranged form of amorphous HfO₂ with F", "kick": "It's given to the group HfF, led by its Hf, along the outward normal. All its atoms get the same velocity, whereas a real collision usually hits one. Of a recoil of the Hf alone, only 90% would be the motion of the group as a whole, so its threshold could be quite different.", "series": "Other records change the material, its ending, the modifier, its coverage, the kicked atoms or the angle.", "method": "Born–Oppenheimer molecular dynamics in plane-wave PAW DFT, with r²SCAN in VASP, a cutoff of 400 eV and no dipole correction. It has Γ alone, Gaussian smearing of 0.08 eV, whose free energy it follows, and the PAW files F, H, Hf_pv and O.", "search": "The kicked atoms are given one common velocity, and the rest start still, at 0 K. Velocity Verlet moves them on VASP's forces, with no thermostat and a time step that keeps each move under about 0.1 Å. As bonds stretch, the electrons are solved again from spin-polarised starts, and a lower state is taken. A trial near the threshold then goes back to about where that state became the lower. The energy that it still gains is added to the outward motion of the kicked atoms and their ligands. A trial ends once the leading atom has turned back, or has come clear, with whatever it carries, by 2.5 Å more than the covalent radii's sum and at least 4 Å, or by 0.8 Å less once it's over the whole slab and pulled by under 0.2 eV/Å. One that does neither in 1.6 ps or 700 steps, or that nears the slab's next image, counts as not leaving. One that is clear counts as leaving if it has energy to spare. That is its kinetic energy along the normal, less the binding that remains and the numerical drift of the total energy, of which a hot molecule, or one with atoms that weren't kicked, is charged only its rise's share. The binding comes from the slab and the fragment calculated apart, each neutral and as it stands. Kicks are tried until one that takes it off and one that doesn't lie within 6%. That assumes that a stronger kick never does less, which can fail where the atom runs into others or can take them with it. Where that seemed likely, a weaker kick was tried too.", "limits": "This is one site and one direction, and counts only the first flight. What leaves is taken to be neutral, and the electrons stay in their lowest state that was found. Their total spin is free to change, which a real flight may be too quick for, and would then cost more. There are no vibrations, which would spread the threshold, and no spin–orbit coupling, which would lower it for a heavy open-shell atom. It isn't the ion energy at which sputtering begins, since an ion passes on only part of its energy, and that has to be turned outwards.", "check_against_measurements": "Three thresholds in r²SCAN were checked against electron-beam damage. A threshold's largest part is the energy to free an atom, which was checked by 24 elements' cohesive energies, without zero-point or spin–orbit terms. In r²SCAN those are a mean of 0.36 eV (6%) off, and the differences between elements 0.51 eV (25%), of which 94% have the right sign. The three thresholds meet the marks that were set beforehand, and those differences miss theirs, of 20%. Neither check has a surface of this sort, so it's unchecked.", "slab": "Hf₂₈F₈H₆O₅₅, over 119 Å². The slab was cut from a glass that the learned potential PET-MAD-S 1.6 quenched from the melt, and that r²SCAN+rVV10 relaxed to zero stress. Its lower part is held, and carries three split water molecules. That potential placed the water, and annealed the slab, and r²SCAN+rVV10 then chose among several forms. The top's F atoms took the places of the hydroxyls from four split water molecules. This is one patch of 1.2 nm² of one glass, whose sites differ from each other and from other patches'. All that, and any count in its name, describes the surface as it was first made. A further search with nothing added, on learned potentials and then in DFT, found a rearranged form, which is the start here. Its energy against the first, in eV a cell, is -0.29 in r²SCAN+rVV10, -0.28 in RPBE and -0.23 in rev-vdW-DF2. Back bonds broken: 5 Hf–F and 4 Hf–O. New ones: 3 Hf–O and 4 Hf–F. A real surface needn't have this form. Its lattice is r²SCAN+rVV10's, from our DFT code. Its free atoms were relaxed in r²SCAN in VASP, to a largest force of 0.04 eV/Å.", "threshold_in_r²SCAN": {"eV": 13.6, "between_eV": [13.36, 13.85], "found": "as the middle of those two kicks, to within 1.8%", "the_Hf_leaves_just_above_it_as": "HfF₄"}, "the_kicked_atoms": {"about": "In r²SCAN, before the kick. Bonds are judged by distance, up to 1.25 times the covalent radii's sum, but none is counted between a compound's cations, and only one for an H on a non-metal. Bader's charges scatter by about 0.1 e between like atoms.", "kicked_mass_Da": 197.5, "depth_of_the_Hf_under_the_highest_atom_Å": 3.01, "bonds_to_the_rest_Å": {"Hf–O": [1.98, 2.0, 2.04], "Hf–F": [2.07, 2.34]}, "bonds_within_the_group_Å": {"Hf–F": [1.94]}, "in_the_way": "Going straight, a kicked Hf would pass 1.69 Å from F 90. They're 2.07 Å apart at rest, and their covalent radii sum to 2.32. That atom is carried off too.", "Bader_charges_e": {"the_kicked_Hf": 2.68, "the_whole_group": 1.97, "mean_of_the_atoms_that_hold_it": {"F": -0.75, "O": -1.29}}, "the_slab's_gap_on_these_k_points_eV": 4.32}, "frozen_removal_energy": {"about": "The energy to take the kicked atoms far away with every atom frozen, theirs and the slab's, as single points on the r²SCAN structure. The slab and the free atoms are each neutral, and each the lowest that a few starting spins led to. The other methods start from r²SCAN's electronic states, and only rVV10 has long-range dispersion. Nothing relaxes, so it's more than a desorption energy.", "eV": {"r²SCAN": 19.9, "r²SCAN+rVV10": 20.26, "PBEsol": 19.5, "RPBE": 17.37, "HSE06": 19.93}, "the_methods": "agree that it costs energy", "spread_eV": 2.89, "spread_%_of_r²SCAN's": 14.5, "moments_in_r²SCAN_μB": {"free HfF": 1, "the slab that is left": 3.0}}, "trials_in_r²SCAN": [{"kick_eV": 12.43, "outcome": "the Hf turned back", "after_fs": 205, "steps_calculated": 71, "highest_rise_of_the_group's_centre_Å": 2.42, "drift_of_the_total_energy_%_of_the_kick": 3.3}, {"kick_eV": 13.36, "outcome": "the Hf turned back", "after_fs": 917, "steps_calculated": 310, "highest_rise_of_the_group's_centre_Å": 4.63, "drift_of_the_total_energy_%_of_the_kick": 13.4}, {"kick_eV": 13.85, "outcome": "HfF₄ leaves", "after_fs": 437, "steps_calculated": 150, "highest_rise_of_the_group's_centre_Å": 4.66, "binding_that_remains_eV": -0.02, "spare_eV": 0.29, "drift_of_the_total_energy_%_of_the_kick": 6.9}, {"kick_eV": 14.35, "outcome": "HfF₄ leaves", "after_fs": 428, "steps_calculated": 149, "highest_rise_of_the_group's_centre_Å": 5.22, "binding_that_remains_eV": 0.01, "spare_eV": 0.59, "drift_of_the_total_energy_%_of_the_kick": 6.6}, {"kick_eV": 15.3, "outcome": "HfF₄ leaves", "after_fs": 306, "steps_calculated": 110, "highest_rise_of_the_group's_centre_Å": 4.92, "binding_that_remains_eV": 0.07, "spare_eV": 1.49, "drift_of_the_total_energy_%_of_the_kick": 5.0}, {"kick_eV": 18.84, "outcome": "HfF₄ leaves", "after_fs": 249, "steps_calculated": 103, "highest_rise_of_the_group's_centre_Å": 5.58, "kinetic_energy_along_the_normal_eV": 4.69, "binding_that_remains_eV": -0.03, "spare_eV": 4.35, "drift_of_the_total_energy_%_of_the_kick": 3.4}, {"kick_eV": 28.16, "outcome": "HfF₄ leaves", "after_fs": 171, "steps_calculated": 96, "highest_rise_of_the_group's_centre_Å": 5.85, "drift_of_the_total_energy_%_of_the_kick": 1.8}], "the_slowest_flight_that_left": {"about": "In r²SCAN, after the kick of 13.85 eV. The rise, the kinetic energy and the pull are along the normal, for the centre of mass of the kicked atoms with any ligands that hung on them, less any that have broken away. Their moment is that within the PAW spheres, which hold only part of it.", "columns": ["fs", "rise_Å", "kinetic_energy_eV", "the_cell's_potential_energy_eV", "pull_back_eV_per_Å", "moment_μB"], "rows": [[15.31, 0.54, 11.27, 2.19, 7.84, 0.0], [31.24, 1.02, 7.41, 4.96, 7.87, 0.0], [52.27, 1.51, 3.98, 7.43, 5.76, 0.0], [84.54, 2.03, 1.8, 9.41, 2.12, 0.0], [123.54, 2.5, 1.26, 10.57, 1.05, 0.0], [174.54, 3.03, 1.16, 10.16, 0.02, 0.0], [236.99, 3.5, 0.58, 10.97, 1.07, 0.0], [331.91, 4.01, 0.18, 10.46, -2.61, 0.0], [412.82, 4.51, 0.64, 9.96, 2.4, 0.0]], "hardest_pull_eV_per_Å": 8.17, "at_a_rise_of_Å": 0.71, "as_HfF₄_comes_clear": {"angle_from_the_normal_deg": 18, "kinetic_energy_of_its_sideways_motion_eV": 0.06, "kinetic_energy_of_its_rotation_and_vibration_eV": 0.9, "kinetic_energy_of_the_slab_eV": 2.07, "largest_move_of_an_atom_of_the_slab_Å": 1.87}}, "tests_of_the_method": {"The frozen removal energy in r²SCAN on a shifted 2×2 mesh": {"eV": 19.91, "difference_eV": 0.01, "difference_%": 0.0}}, "structure": {"about": "In Å, with atoms counted from 0.", "cell": [[11.045, 0.0, 0.0], [-0.301, 10.819, 0.0], [0.0, 0.0, 27.0]], "symbols": ["O", "O", "O", "Hf", "Hf", "O", "O", "O", "Hf", "O", "Hf", "Hf", "O", "O", "O", "O", "O", "Hf", "O", "Hf", "Hf", "O", "O", "O", "O", "O", "O", "Hf", "O", "O", "Hf", "O", "Hf", "Hf", "O", "Hf", "O", "O", "O", "Hf", "O", "H", "H", "O", "H", "H", "O", "H", "H", "O", "Hf", "O", "O", "O", "O", "O", "Hf", "Hf", "O", "O", "Hf", "O", "O", "Hf", "O", "O", "O", "O", "Hf", "O", "Hf", "O", "Hf", "O", "O", "O", "O", "Hf", "Hf", "Hf", "Hf", "O", "O", "O", "Hf", "O", "O", "Hf", "O", "F", "F", "F", "F", "F", "F", "F", "F"], "positions": [[4.261, 1.958, 4.916], [9.528, 8.735, 4.066], [10.165, 4.413, 4.75], [1.026, 4.792, 4.981], [-0.088, 9.996, 4.558], [4.146, 7.474, 2.655], [6.901, 8.256, 4.61], [1.971, 3.436, 3.627], [3.057, 7.979, 4.209], [5.046, 4.194, 6.951], [2.333, 1.742, 4.914], [5.618, 2.347, 6.356], [9.872, 0.572, 5.287], [7.57, 2.533, 5.751], [1.544, 9.102, 3.87], [0.983, 5.385, 6.872], [2.018, 6.307, 4.3], [8.725, 8.243, 5.782], [9.403, 6.454, 6.39], [8.717, 4.309, 6.109], [5.617, 9.168, 6.042], [10.53, 9.066, 6.431], [4.279, 2.08, 8.061], [5.564, 0.263, 6.567], [1.72, 0.124, 5.932], [3.958, 7.954, 6.117], [6.887, 7.56, 6.973], [8.797, 1.012, 6.78], [7.66, 9.826, 6.836], [9.74, 2.813, 7.216], [-0.152, 6.857, 7.828], [7.726, 4.499, 7.956], [0.732, 10.249, 7.7], [0.517, 3.438, 7.92], [1.548, 3.061, 6.13], [6.206, 5.764, 7.69], [1.466, 8.172, 7.661], [6.846, 1.814, 8.203], [5.192, 9.052, 8.168], [3.387, 7.977, 8.179], [6.962, 5.309, 5.578], [6.879, 6.044, 4.958], [6.892, 8.544, 3.691], [1.034, 0.885, 3.479], [0.503, 1.544, 3.021], [2.618, 3.776, 3.006], [4.565, 9.685, 4.312], [4.377, 10.627, 4.22], [3.936, 6.808, 2.0], [4.203, 6.122, 8.364], [4.117, 3.97, 8.887], [9.34, 8.107, 8.722], [10.046, 0.166, 8.223], [10.321, 5.041, 8.634], [5.953, 4.482, 9.737], [2.828, 10.212, 8.556], [5.167, 0.314, 8.62], [7.329, 8.74, 8.744], [1.03, 1.487, 8.36], [3.914, 2.91, 10.747], [7.561, 3.059, 9.532], [0.014, 3.142, 10.22], [0.304, 6.939, 9.972], [4.168, 5.135, 13.059], [6.681, 6.936, 9.401], [0.474, 9.853, 9.813], [4.488, 0.225, 10.586], [6.652, 10.527, 9.459], [10.85, 1.036, 10.013], [8.386, 4.327, 10.929], [10.236, 5.162, 10.618], [8.921, 1.67, 10.139], [2.337, 10.256, 10.636], [2.143, 4.015, 9.125], [6.62, 1.96, 10.96], [7.881, 8.942, 10.768], [2.853, 8.084, 10.148], [9.881, 8.529, 10.697], [7.097, 5.898, 11.015], [7.922, 0.174, 11.118], [4.931, 1.677, 11.947], [1.68, 1.256, 11.065], [9.631, 10.535, 11.385], [0.765, 5.079, 11.804], [1.922, 3.43, 11.099], [8.991, 6.693, 11.238], [3.169, 5.389, 11.235], [1.869, 6.945, 11.468], [5.827, 5.974, 12.466], [2.175, 9.085, 12.245], [5.255, 3.341, 13.138], [3.746, 0.671, 13.103], [6.595, 0.204, 12.667], [0.066, 7.921, 12.258], [2.703, 3.533, 13.038], [2.841, 6.756, 13.292], [4.176, 5.231, 14.954]], "held_atoms": [0, 1, 2, 3, 4, 5, 6, 7, 8, 9, 10, 11, 12, 13, 14, 15, 16, 17, 18, 19, 20, 21, 22, 23, 24, 25, 26, 27, 28, 29, 30, 31, 32, 33, 34, 35, 36, 37, 38, 39, 40, 41, 42, 43, 44, 45, 46, 47, 48], "kicked_atoms": [80, 91], "direction_of_the_kick": [0, 0, 1], "moves_of_over_0.2_Å_by_the_end_of_the_trial_at_13.85_eV": {"Hf 63": [0.1, 0.68, 0.05], "O 74": [0.31, 0.02, 0.32], "Hf 78": [0.26, -0.01, -0.01], "Hf 80": [0.69, 0.22, 4.75], "O 83": [0.18, -0.07, 0.18], "O 85": [0.19, -0.12, 0.17], "O 86": [0.24, 0.22, 0.2], "O 88": [0.33, 0.04, 0.16], "F 89": [0.41, 0.12, 0.07], "F 90": [0.97, -1.79, 5.42], "F 91": [0.65, 2.67, 3.89], "F 92": [-2.54, 0.62, 3.5], "F 93": [0.09, 0.23, 0.06], "F 94": [3.49, -1.45, 1.91], "F 95": [0.15, 0.37, 0.44], "F 96": [-0.15, -1.24, -1.4]}}, "run_times": ["r²SCAN relaxation in VASP (97 atoms): 1,120 s on 16 vCPUs (Intel Xeon).", "single point in VASP (r²SCAN), 9 runs (92 to 97 atoms): 115 to 3,473 s each on 16 vCPUs (AMD EPYC, Intel Xeon).", "single points of a free atom or molecule in VASP, in several spin states (r²SCAN), 6 runs (2 to 5 atoms): 135 to 613 s each on 16 vCPUs (AMD EPYC, Intel Xeon).", "a leg of a r²SCAN trajectory in VASP, 29 runs (97 atoms): 407 to 5,036 s each on 16 vCPUs (AMD EPYC, Intel Xeon).", "single points in VASP (r²SCAN, r²SCAN+rVV10, PBEsol, RPBE), 2 runs (95 to 97 atoms): 378 to 777 s each on 16 vCPUs (AMD EPYC, Intel Xeon).", "single points of a free atom or molecule in VASP, in several spin states (r²SCAN, r²SCAN+rVV10, PBEsol, RPBE) (2 atoms): 159 s on 16 vCPUs (AMD EPYC).", "r²SCAN single point in VASP, with Bader's charges by critic2 (97 atoms): 179 s on 16 vCPUs (AMD EPYC).", "single points in VASP (r²SCAN, HSE06), 2 runs (95 to 97 atoms): 987 to 8,794 s each on 16 vCPUs (Intel Xeon).", "single points of a free atom or molecule in VASP, in several spin states (r²SCAN, HSE06) (2 atoms): 202 s on 16 vCPUs (AMD EPYC)."]}